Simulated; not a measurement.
{"formula": "YMnO3", "space_group": "P2_1/m", "property": "orbital make-up of the electronic states", "method": {"name": "r²SCAN+U (U = 1.7 eV on Mn), with Löwdin's projections of the states", "program": "our DFT code", "known_error": "In our tests on eleven compounds of Cr to Ni, VASP's U, which acts on other orbitals than our DFT code's, gave the d states 1 to 9 points more of the valence edge, in one made the lowest empty state another band's, and moved the d states' centre up by up to 0.4 eV and the anion's p down by up to 0.6 in the five where those were compared, while another choice of orbitals often changes a share by 10 to 60% of itself."}, "notes": ["Our DFT code projects the states on free atoms' orbitals, made orthogonal by Löwdin's method, and our own script averages over energy, so counts and shares are approximate.", "A shell's centre is the mean energy of the middle 80% of its filled states, over all its element's atoms, and its marks are the means around their 10% and 90% points. Its count includes its share of the bonds, so a formally empty shell has one too.", "What a shell has below the lowest energy that is counted, as in the 2s bands of N, O and F, is left out, so its count can be short.", "Energies are from the valence-band top, and states are counted down to −12 eV. A shell may have gaps between its marks, so its centre is a mean and needn't be a level. Weight in a distant band can pull a mark far out, and the centre too.", "The U lowers the filled states of the shell that it acts on and raises the empty ones, so these figures depend on its size.", "The shares of the highest filled and the lowest empty state are means over any states that are degenerate with them. Those within 0.3 eV can differ, since a flatter band nearby can outweigh that state.", "The rest of the states lies in shells that aren't named, such as most elements' outer s, or in no orbital, as between the atoms. Most metals' empty p shells aren't projected on, so their neighbours' counts and shares take in part of that weight.", "The d shell of Y is wide enough to take in part of the neighbours' states, so its weight in the filled states can be too high.", "The remaining notes are on the crystal's structure and ground state.", "In our tests on oxides, the gap in r²SCAN with a U missed measured ones by 0.5 eV on average, and was about as often too wide as too narrow.", "r²SCAN+U can choose the wrong magnetic order, or give one to a crystal that really has none."], "caution": "The crystal's structure or ground state is in some doubt; see the notes after the results.", "values": {"filled_shells": {"Y 4d": {"electrons_per_atom": 1.2, "centre_eV": -2.79, "lower_mark_eV": -4.4, "upper_mark_eV": -1.0}, "Mn 3d": {"electrons_per_atom": 4.9, "centre_eV": -2.92, "lower_mark_eV": -4.9, "upper_mark_eV": -0.4}, "O 2p": {"electrons_per_atom": 5.0, "centre_eV": -2.33, "lower_mark_eV": -4.4, "upper_mark_eV": -0.5}}, "shares_within_0.3_eV_of_the_valence_band_top_percent": {"O 2p": 65, "Mn 3d": 30, "Y 4d": 2, "the rest": 3}, "shares_within_0.3_eV_of_the_conduction_band_bottom_percent": {"Mn 3d": 57, "O 2p": 29, "Y 4d": 3, "the rest": 10}, "shares_of_the_highest_filled_state_percent": {"O 2p": 61, "Mn 3d": 34, "Y 4d": 1, "the rest": 4}, "shares_of_the_lowest_empty_state_percent": {"Mn 3d": 58, "O 2p": 27, "Y 4d": 1, "the rest": 14}}, "structure": {"cell": {"a": 5.792, "b": 3.716, "c": 6.079, "beta": 103.9}, "sites": [["Y", "2e", 0.0403, 0.25, 0.2543], ["Mn", "2e", 0.4932, 0.25, 0.716], ["O", "2e", 0.1579, 0.25, 0.6443], ["O", "2e", 0.4709, 0.25, 0.333], ["O", "2e", 0.8121, 0.25, 0.8939]], "relaxed_in": "r²SCAN+U (U = 1.7 eV on Mn)", "starting_structure": "a calculated one from the Alexandria database"}, "ground_state": {"method": "r²SCAN+U", "program": "our DFT code", "energy_above_hull_meV_per_atom": 41, "magnetic_order": "antiferromagnetic"}, "notes_on_the_results": {"notes": ["The remaining notes are on the crystal's structure and ground state.", "The crystal lies 41 meV per atom above another structure of this formula, a measured one (COD 2011820) in space group P6_3cm.", "The electrons with a U may settle in several states, and this is the lowest that a search found in this cell."]}, "run_times": {"this_property": ["Our DFT code, r²SCAN+U single point with density of states (10 atoms, 175 k-points, 1,500-point k-mesh for the density of states, spin-polarised): 46 s on 16 vCPUs (AMD EPYC)."]}}